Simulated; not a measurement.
{"formula": "MnPS3", "space_group": "C2/m", "property": "surface energy and band edges", "of": {"face": "(0 0 1)", "termination": "3 S, with P at 0.52 Å beneath it as cut"}, "method": {"name": "r²SCAN+rVV10 on a slab, with HSE06 for the band edges that are marked so", "program": "dft", "known_error": "Magnets with a gap are untested, and on ten faces of other crystals ionisation energies were on average 0.8 eV too low in r²SCAN and 0.4 eV off in HSE06, and up to 1.7 and 1.1 too low."}, "notes": ["The slab was started in the crystal's magnetic order, and no other was tried at the face.", "Layers, chains or molecules can stay where the learned potential left them, with forces under the limit, so the outer atoms' moves are unsure.", "The moments are sizes, for each element's outermost atoms, however deep those lie. Each is within a sphere whose radius is about 0.4 of its atom's shortest bond, so a change in that bond at the face changes the value by that alone.", "The cut breaks no bond between nearest neighbours.", "The slab's atoms weren't shaken in DFT, so any distortion that orders the orbitals at the face may have been missed. In our tests with a U on six faces whose ions have a choice of orbitals, shaking lowered two surface energies, by 12 and 23%.", "The slab is bare and stoichiometric. A learned potential (PET-OMat) chose its cut and starting positions, from which r²SCAN+rVV10 relaxed it, with its middle held. A reconstruction may have been missed.", "The remaining notes are on the crystal's structure and ground state.", "Without a U, the gap in r²SCAN+rVV10 of a compound with moments on an open d shell can be several times too narrow.", "r²SCAN+rVV10 can choose the wrong magnetic order, or give one to a crystal that really has none."], "structure": {"cell": {"a": 6.03, "b": 10.45, "c": 6.781, "beta": 107.02}, "sites": [["Mn", "4g", 0, 0.1673, 0], ["P", "4i", 0.4438, 0, 0.8305], ["S", "4i", 0.2558, 0, 0.248], ["S", "8j", 0.2449, 0.3373, 0.2497]], "relaxed_in": "r²SCAN+rVV10", "starting_structure": "a calculated one from the Materials Project", "slab": {"atoms": 30, "thickness_A": 19.5, "surface_cell": {"a": 6.03, "b": 6.03, "gamma": 120.0}}}, "values": {"surface_energy_J_per_m2": 0.14, "cleavage_energy_meV_per_A2": 17.6, "ionisation_energy_eV": 6.08, "electron_affinity_eV": 4.19, "ionisation_energy_hse06_eV": 6.67, "electron_affinity_hse06_eV": 3.73, "gap_at_face_eV": 1.88, "tensile_surface_stress_averaged_over_directions_N_per_m": 0.0, "outer_atoms_move_out_from_slab_middle_A": {"S": 0.01}, "moment_within_spheres_of_topmost_atoms_μB": {"Mn": 4.34}, "their_moment_within_spheres_in_the_crystal_μB": {"Mn": 4.33}}, "ground_state": {"method": "r²SCAN+rVV10", "program": "dft", "energy_above_hull_meV_per_atom": 0, "magnetic_order": "antiferromagnetic"}, "run_times": {"this_property": ["The learned potential PET-OMat, first guess at the structure, which DFT may not use (10 atoms): 9 s on 4 vCPUs (Intel Xeon).", "The learned potential PET-OMat, screening and relaxations of candidate slabs, 3 runs (at most 96 atoms): from 99 s (1 face) to 3.5 min (15 faces) on 16 vCPUs (AMD EPYC), summing to 6.8 min.", "r²SCAN+rVV10 relaxation in a fixed cell, 6 runs (spin-polarised, cell with vacuum): from 18 s (20 atoms, 9 k-points, 4 steps) to 72 s (60 atoms, 6 k-points, 4 steps) on 16 vCPUs (AMD EPYC), summing to 4.7 min.", "r²SCAN+rVV10 single point, 8 runs (spin-polarised, cell with vacuum): from 14 s (20 atoms, 16 k-points) to 60 s (60 atoms, 8 k-points) on 16 vCPUs (AMD EPYC), summing to 4.3 min.", "r²SCAN+rVV10 single point, 4 runs (spin-polarised): from 18 s (10 atoms, 4×4×4 k-mesh) to 24 s (10 atoms, 64 k-points) on 4 vCPUs (AMD EPYC), summing to 87 s.", "r²SCAN+rVV10 single point with band energies, 3 runs (spin-polarised, cell with vacuum): from 52 s (30 atoms, 16 k-points, bands at 13 k-points) to 3.3 min (60 atoms, 8 k-points, bands at 17 k-points) on 16 vCPUs (AMD EPYC), summing to 6.7 min.", "r²SCAN+rVV10 single point with band energies (10 atoms, 36 k-points, bands at 1 k-point, spin-polarised): 12 s on 4 vCPUs (AMD EPYC).", "HSE06 single point with band energies (10 atoms, 36 k-points, bands at 3 k-points, spin-polarised): 35 s on 16 vCPUs (AMD EPYC).", "HSE06 single point, 3 runs (spin-polarised, cell with vacuum): from 2.7 min (20 atoms, 4 k-points) to 31 min (40 atoms, 4 k-points) on 16 vCPUs (AMD EPYC), summing to 42 min.", "Together these used 17 vCPU-hours.", "These runs were for 3 cuts of its faces together."]}}